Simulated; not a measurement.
{"formula": "YMg3Rh8", "space_group": "R3m", "property": "electric field gradients and quadrupole couplings", "method": {"name": "r²SCAN", "program": "dft", "known_error": "In our tests on 74 crystals, 83 quadrupole couplings of various elements lay typically 10% from the measured ones, and within 25% four times in five, though small ones can be far off."}, "notes": ["The gradients are for atoms at rest. Vzz is the tensor's principal value of largest size. A coupling is the size of eQVzz/h, for the isotope's tabulated quadrupole moment Q (Stone, IAEA, INDC(NDS)-0833, 2021). A site's number counts its element's sites in the structure's order."], "caution": "Some of these results are doubtful; see the notes after them.", "values": {"sites": {"Y": {"Vzz_1e21_V_per_m2": -0.06, "asymmetry": 0.0}, "Mg1": {"Vzz_1e21_V_per_m2": -0.17, "asymmetry": 0.0, "Vzz_axis": "along c (towards a neighbouring Y)", "isotope": "25Mg", "quadrupole_coupling_size_MHz": 0.811, "highest_NQR_line_MHz": 0.243}, "Mg2": {"Vzz_1e21_V_per_m2": -0.1, "asymmetry": 0.0, "Vzz_axis": "along c (towards a neighbouring Mg)", "isotope": "25Mg", "quadrupole_coupling_size_MHz": 0.481, "highest_NQR_line_MHz": 0.144}, "Mg3": {"Vzz_1e21_V_per_m2": 0.42, "asymmetry": 0.0, "Vzz_axis": "along c (towards a neighbouring Mg)", "isotope": "25Mg", "quadrupole_coupling_size_MHz": 2.02, "highest_NQR_line_MHz": 0.607}, "Rh1": {"Vzz_1e21_V_per_m2": null}, "Rh2": {"Vzz_1e21_V_per_m2": 1.64, "asymmetry": 0.0}, "Rh3": {"Vzz_1e21_V_per_m2": 0.42, "asymmetry": 0.42}, "Rh4": {"Vzz_1e21_V_per_m2": 1.29, "asymmetry": 0.44}}}, "structure": {"cell": {"a": 5.169, "c": 25.343}, "sites": [["Y", "3a", 0, 0, 0], ["Mg", "3a", 0, 0, 0.1286], ["Mg", "3a", 0, 0, 0.4984], ["Mg", "3a", 0, 0, 0.6186], ["Rh", "3a", 0, 0, 0.3121], ["Rh", "3a", 0, 0, 0.8125], ["Rh", "9b", 0.1664, 0.8336, 0.3968], ["Rh", "9b", 0.1675, 0.8325, 0.8947]], "relaxed_in": "r²SCAN", "starting_structure": "a calculated one from the Alexandria database"}, "ground_state": {"method": "r²SCAN", "program": "dft", "energy_above_hull_meV_per_atom": 40, "magnetic_order": "none"}, "notes_on_the_results": {"notes": ["In 10²¹ V/m², Vzz comes out as −0.11 (asymmetry 0.00) at Rh1. That isn't given as a value, since it changes much with the k-points.", "At Y, Rh2, Rh3 and Rh4, a coarser mesh of k-points may change the gradient by up to a quarter, or by 0.04 × 10²¹ V/m² where it is small."]}, "run_times": {"this_property": ["r²SCAN single point with electric field gradients (12 atoms, 864 k-points): 41 s on 16 vCPUs (Intel Xeon).", "r²SCAN single point with electric field gradients (12 atoms, 500 k-points): 25 s on 4 vCPUs (AMD EPYC).", "Together these used 13 vCPU-minutes."]}}